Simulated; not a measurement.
{"formula": "PbZrO4", "space_group": "I4_1/a", "property": "relaxed structure and formation energy", "method": {"name": "r²SCAN", "program": "dft", "known_error": "On oxides and halides in our tests, it missed measured formation enthalpies by 0.07 eV per atom and volumes by 1% on average. Its competing phases and elements may have used any of our builds. Put on one zero, their energies agreed within 0.13 meV per atom in nine of ten, but about one magnetic run in fifty ended in another state."}, "notes": ["A learned potential took the relaxation's first steps, and DFT finished it. No distortion of lower symmetry was looked for, except any that an order of spins or orbitals brings, so the crystal may be unstable against one.", "The values with spin–orbit coupling rest on a further run, with no atom moved. All the others leave it out. In our tests on four compounds of Pb, formation energies lay 0.12 eV per atom below measured enthalpies on average without the coupling, and 0.03 below with it.", "The hull is built from a list of measured and predicted phases of these elements, in the same method. Most of those were relaxed by a learned potential and then loosely by DFT, which in a few left the potential's cell as it was.", "In our tests the cohesive energies of 22 transition metals missed by 0.4 eV per atom on average, and a compound carries its elements' errors in proportion.", "Without spin–orbit coupling, which lowers free atoms of Tl, Pb, Bi and Po, the cohesive energy is too high.", "The formation energy is relative to fcc Pb, ω-Zr (lower in r²SCAN than its usual form) and O₂ molecules.", "Our list of phases has no other structure of this formula, so none was compared.", "The gap in r²SCAN is typically 20 to 30% too narrow, by our tests."], "structure": {"origin_choice": 2, "cell": {"a": 5.209, "c": 10.763}, "sites": [["Pb", "4a", 0, 0.25, 0.125], ["Zr", "4b", 0, 0.25, 0.625], ["O", "16f", 0.2166, 0.0267, 0.7816]], "relaxed_in": "r²SCAN", "before_relaxation": {"source": "a calculated one from the Open Quantum Materials Database", "space_group": "I4_1/a", "origin_choice": 2, "cell": {"a": 5.214, "c": 10.729}, "sites": [["Pb", "4a", 0, 0.25, 0.125], ["Zr", "4b", 0, 0.25, 0.625], ["O", "16f", 0.2194, 0.0242, 0.7778]]}}, "values": {"formation_energy_eV_per_atom": -2.306, "energy_above_hull_meV_per_atom": 47, "cohesive_energy_eV_per_atom": 5.62, "band_gap_eV": 2.05, "gap_is_direct": true, "least_direct_gap_eV": 2.05, "density_g_per_cm3": 8.24, "volume_Å3_per_atom": 12.17, "magnetic_order": "none", "formation_energy_with_spin_orbit_eV_per_atom": -2.268, "band_gap_with_spin_orbit_eV": 2.07, "least_direct_gap_with_spin_orbit_eV": 2.07, "dimensions_of_bonding": 3, "is_polar": false, "nearest_neighbours_Å": {"Pb–O": 2.09, "Zr–O": 2.13}, "neighbours": {"Pb": "8 O (4 at 2.09 and 4 at 2.66 Å) [PbO₄ tetrahedron, angles 103 to 122°]", "Zr": "8 O (4 at 2.13 and 4 at 2.34 Å)", "O": "2 Pb at 2.09 and 2.66 Å and 2 Zr at 2.13 and 2.34 Å"}, "shortest_distances_of_other_pairs_Å": {"Pb–Zr": 3.68, "Pb–Pb": 3.74, "Zr–Zr": 3.74}, "lowest_mixture_of_other_formulas": [{"formula": "PbO2", "space_group": "P4_2/mnm", "share_of_atoms": 0.5, "formation_energy_eV_per_atom": -0.964, "structure_is_from": "the Materials Project"}, {"formula": "ZrO2", "space_group": "P2_1/c", "share_of_atoms": 0.5, "formation_energy_eV_per_atom": -3.742, "structure_is_from": "the Materials Project"}], "energy_above_that_mixture_meV_per_atom": 47}, "notes_on_the_results": {"notes": ["Through its 8 O, Pb shares edges with 4 Pb and 8 Zr. Through its 8 O, Zr shares edges with 8 Pb and 4 Zr.", "The relaxed crystal is itself among the listed phases, one built by analogy with a form of ZrGeO₄.", "No moments survive from a start with parallel spins.", "The band gap is direct, at Γ."]}, "run_times": {"relaxation_and_ground_state": ["The learned potential PET-MAD, first guess at the structure, which DFT may not use (12 atoms): 13 s on 4 vCPUs (AMD EPYC).", "r²SCAN single point, 3 runs (12 atoms): from 7 s (4×4×4 k-mesh) to 9 s (245 k-points) on 4 vCPUs (AMD EPYC), summing to 24 s.", "r²SCAN relaxation (12 atoms, 75 k-points, 6 steps): 10 s on 4 vCPUs (AMD EPYC).", "r²SCAN single point with band energies, 2 runs (12 atoms, 75 k-points): 6 s (bands at 3 k-points) and 13 s (bands at 80 k-points) on 4 vCPUs (AMD EPYC).", "r²SCAN+SOC single point with band energies (12 atoms, 4×4×4 k-mesh, bands at 7 k-points): 7 s on 16 vCPUs (AMD EPYC).", "Together these used 6.3 vCPU-minutes."]}}